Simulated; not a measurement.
{"formula": "La2Rh4ZnAs3", "space_group": "P-4m2", "property": "Bader charges", "method": {"name": "r²SCAN, with Bader's analysis of the density", "program": "our DFT code", "known_error": "In our tests on over 100 crystals, our DFT code's and VASP's mean charges of an element differed by 0.01 e in the median, and by about 0.3 e at most, in perchlorates, where our DFT code's match a calculation with all the electrons."}, "notes": ["Sites are numbered by element in the order of the structure's list, and are given only where an element's atoms differ by 0.05 e or more.", "A Bader charge is not an oxidation state: in a salt it's usually smaller, and in an alloy it also counts how the atoms share the space.", "Our own script averages the atoms' charges, and gives any maximum of the density on a bond between two like atoms of a non-metal or metalloid to those atoms.", "Electrons between the atoms, as in an electride, count as an atom's unless the density has a maximum there."], "values": {"mean_charges_e": {"La": 1.59, "Rh": -0.58, "Zn": 0.28, "As": -0.38}, "charges_of_unlike_sites_e": {"Rh1": -0.37, "Rh2": -0.38, "Rh3": -0.78, "As1": -0.42, "As2": -0.36}, "mean_basin_volumes_Å3": {"La": 20.6, "Rh": 18.8, "Zn": 13.1, "As": 18.0}}, "structure": {"cell": {"a": 4.244, "c": 10.202}, "sites": [["La", "2g", 0, 0.5, 0.2541], ["Rh", "1a", 0, 0, 0], ["Rh", "1b", 0.5, 0.5, 0], ["Rh", "2g", 0, 0.5, 0.6267], ["Zn", "1c", 0.5, 0.5, 0.5], ["As", "1d", 0, 0, 0.5], ["As", "2g", 0, 0.5, 0.865]], "relaxed_in": "r²SCAN", "starting_structure": "a calculated one from the Alexandria database"}, "ground_state": {"method": "r²SCAN", "program": "our DFT code", "energy_above_hull_meV_per_atom": 27, "magnetic_order": "none"}, "run_times": {"this_property": ["Our DFT code, r²SCAN single point with Bader charges (10 atoms, 486 k-points): 57 s on 4 vCPUs (AMD EPYC)."]}}